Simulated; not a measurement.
{"formula": "InZrTaO6", "space_group": "P-31c", "property": "band gap under pressure", "method": {"name": "r²SCAN, from cells of slightly less and more volume with the shape and atoms relaxed, at 0 K", "program": "dft", "known_error": "In our tests of r²SCAN on nine mostly stiff crystals without moments, the gap's dE/d ln V was on average 1.0 eV from the measured one and its dE/dP 7 meV per GPa, though a soft crystal's error per GPa can be many times that."}, "notes": ["The slopes leave out spin–orbit coupling, which can change them.", "The remaining notes are on the crystal's structure and ground state.", "In a wide-gap oxide of Ti, V, Nb, Ta, Mo or W, the gap in r²SCAN is typically 0 to 15% below the measured edge of absorption, by our tests."], "caution": "Some of these results are doubtful; see the notes after them.", "structure": {"cell": {"a": 5.332, "c": 9.08}, "sites": [["In", "2b", 0, 0, 0], ["Zr", "2c", "1/3", "2/3", 0.25], ["Ta", "2d", "2/3", "1/3", 0.25], ["O", "12i", 0.0154, 0.3545, 0.6329]], "relaxed_in": "r²SCAN", "starting_structure": "a calculated one from the Alexandria database"}, "values": {"gap_slope_with_pressure_meV_per_GPa": null, "gap_slope_with_log_volume_eV": null, "least_direct_gap_slope_with_log_volume_eV": -3.39, "hydrostatic_bulk_modulus_GPa": 166}, "ground_state": {"method": "r²SCAN", "program": "dft", "energy_above_hull_meV_per_atom": 106, "band_gap_eV": 3.51, "band_gap_with_spin_orbit_eV": 3.51, "magnetic_order": "none"}, "notes_on_the_results": {"notes": ["With 2% less and more volume (steps of 0.02 in ln V), and the shape and atoms relaxed, the pressure changes by +3.48 and −3.18 GPa, which is a bulk modulus of 166 GPa. Each 1% of volume changes a by 0.19% and c by 0.62%.", "The r²SCAN gap changes by +45 meV when squeezed and by −55 meV when stretched. Those make no single slope. The squeezed side alone gives a dE/d ln V of −2.26 eV and the stretched side −2.74, and neither counts as a result.", "The least direct gap changes by +64 meV when squeezed and by −72 meV when stretched, so its dE/d ln V is −3.39 eV and its dE/dP is 20.4 meV per GPa."]}, "run_times": {"this_property": ["r²SCAN relaxation in a fixed cell, 5 runs (18 atoms, 196 k-points): from 6 s (1 step) to 12 s (4 steps) on 16 vCPUs (Intel Xeon), summing to 44 s.", "r²SCAN single point with band energies, 3 runs (18 atoms, 48 k-points): from 13 s (bands at 21 k-points) to 15 s (bands at 27 k-points) on 4 vCPUs (Intel Xeon), summing to 41 s.", "Together these used 14 vCPU-minutes."]}}